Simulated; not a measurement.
{"formula": "Cs5AsS4Cl2", "space_group": "Amm2", "property": "band gap", "method": {"name": "HSE06, without phonons or spin–orbit coupling, but for the values that name the coupling", "program": "dft", "known_error": "In our tests on 150 semiconductors to which it gave 1 to 4 eV, HSE06 missed the measured gap by 0.3 eV on average, and was up to about 1 eV too narrow in ionic ones."}, "notes": ["Coordinates of k are in the reciprocal axes of the conventional cell."], "structure": {"cell": {"a": 10.252, "b": 11.155, "c": 8.099}, "sites": [["Cs", "2a", 0, 0, 0], ["Cs", "8f", 0.2628, 0.186, 0.4926], ["As", "2b", 0.5, 0, 0.9637], ["S", "4c", 0.3258, 0, 0.1183], ["S", "4e", 0.5, 0.1556, 0.803], ["Cl", "4d", 0, 0.2434, 0.7434]], "relaxed_in": "r²SCAN+rVV10", "starting_structure": "a calculated one, made by putting other elements into a structure from the Materials Project or the Crystallography Open Database and relaxing it with the learned potential PET-OMat"}, "values": {"band_gap_eV": 3.41, "gap_type": "direct", "valence_top_at": "zone-boundary point k = (0, 1, 0)", "conduction_bottom_at": "zone-boundary point k = (0, 1, 0)", "least_direct_gap_eV": 3.41, "band_gap_with_spin_orbit_eV": 3.41}, "ground_state": {"method": "r²SCAN+rVV10", "program": "dft", "energy_above_hull_meV_per_atom": 80, "band_gap_eV": 2.56, "magnetic_order": "none"}, "notes_on_the_results": {"notes": ["The valence bands are as high at the zone-boundary point k = (0, 0.5, 0.5), to within 0.01 eV.", "Spin–orbit coupling doesn't change the gap in r²SCAN on this structure, and so is taken not to change HSE06's."]}, "run_times": {"this_property": ["HSE06 single point with band energies (12 atoms, 24 k-points, bands at 3 k-points): 16 s on 16 vCPUs (AMD EPYC).", "r²SCAN single point, 2 runs (12 atoms): 23 s (24 k-points) and 25 s (96 k-points) on 4 vCPUs.", "r²SCAN single point with band energies (12 atoms, 24 k-points, bands at 45 k-points): 10 s on 16 vCPUs (AMD EPYC).", "r²SCAN single point with band energies (12 atoms, 24 k-points, bands at 29 k-points): 29 s on 4 vCPUs (AMD EPYC).", "r²SCAN+SOC single point with band energies (12 atoms, 24 k-points, with a search for the band edges over many further k-points): 62 s on 16 vCPUs (AMD EPYC).", "Together these used 29 vCPU-minutes.", "Of these, the runs added for a study of the band edges with spin–orbit coupling (methods run: r²SCAN, r²SCAN+SOC) used 24 vCPU-minutes.", "A calculation may also rest on runs that weren't added for it."]}}